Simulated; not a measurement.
{"step": "SiH3F* → SiH3* + F*", "face": "Mo(110)", "about": "Part of a network of reactions for the thermal atomic layer deposition of Mo on itself. The slab was cut from the crystal at rev-vdW-DF2's lattice (a = 3.149 Å), and is 6.7 Å thick, with its lowest 50% of atoms held. In rev-vdW-DF2's tests of this slab with Cl, CO and an adatom, a finer k-mesh than the energies' moved an energy of adsorption by up to 0.03 eV (1.5%), a wider cell (where the site was the same) by 0.02 eV (0.8%), and more held layers by 0.02 eV (0.9%), where the percentages are of those energies' mean size. ", "method": "Plane-wave PAW DFT in our DFT code. rev-vdW-DF2 made the structures and vibrations, from starts that learned potentials proposed, and r²SCAN+rVV10, optB88-vdW and RPBE are single points on those structures. optB88-vdW is close kin to rev-vdW-DF2, so their agreement shows little, and RPBE has no dispersion, so it binds large fragments too weakly. A star marks what is adsorbed. Each fragment is alone in its cell on a clean face, where a film that grows is crowded and rough. Energies are electronic, with no zero-point energy unless they say so. The slab is Mo64, with its lowest 32 atoms held, in a cell of 1.12 nm² by 22.5 Å, with a dipole correction. Its k-mesh is 2×2 shifted for structures and 3×3 for energies, which are extrapolated from a Gaussian smearing of 0.2 eV. Each energy had a search for lower electronic states. rev-vdW-DF2's also tested for a magnet, and the other methods have spin only where it found one. Wavenumbers are with the slab held still, so by the reduced mass the stretch of a bond to one of its atoms is too low, by up to about half where that atom is much the lighter. Reactants and products are each at their lowest found, and apart, from runs that aren't among those timed here. For a metal complex that any cycle doses, a whole silane, H2, O2, O3 and N2O, that is only among the forms in which it lands from the gas. Free molecules and solids were relaxed in rev-vdW-DF2 too, in cells and meshes of their own, and each method has one cutoff for them and the slab. Atoms count as bonded within 1.22 times the sum of their covalent radii plus 0.1 Å, and hollows of different stacking aren't told apart.", "search": "The learned potential PET-MAD began 36 scans and 80 guesses with the bonds half made, and refined the lowest, which it also tried at 24 other places. DFT tried 1 of the lowest paths, and a lower one may exist. Moves between sites and conformers are taken to be faster than the step. One calculator jumped between all these structures, which is the likely cause of any warning on its trajectory's energy.", "known_errors": ["Against 15 barriers of small molecules on Ru, Rh, Ir and NiAl, derived from measurements (three are those of functionals that match molecular beams, one of them RPBE), the mean absolute error was 0.41 eV (46% of the mean size) in rev-vdW-DF2, 0.50 (55%) in r²SCAN+rVV10, 0.35 (39%) in optB88-vdW and 0.16 (18%) in RPBE. On average rev-vdW-DF2 put the 7 from the gas 0.56 eV (77%) too low, the 5 splittings on the surface 0.29 eV (31%) too low and the 3 recombinations 0.28 eV (22%) too high. In rev-vdW-DF2, 29 differences between them of over 0.2 eV (0.87 on average) were 58% off, and 86% had the right sign. So rev-vdW-DF2 missed our pass mark (0.2 eV and 25%, with differences under 50% off and 85% right in sign). RPBE met it. Trends between faces are barely tested. No measured case had a halogen, a precursor or a large ligand, or was on Mo or a silicide.", "A random 162 steps were searched again on PET-MAD alone, about three times as hard and from another seed. In rev-vdW-DF2 its top was over 0.1 eV lower (about 14% of a typical barrier) in 24, and that much higher in 11. Only 10 of the lower ones were converged saddles that lead to the products, and those were at most 0.5 eV lower.", "As a test of the program alone, VASP made r²SCAN+rVV10 single points on the same structures for 1099 steps of smaller fragments without spin. Its barriers differed from our DFT code's by a mean 0.004 eV (0.6% of their mean size), and by at most 0.03."], "outcome": "The top is a saddle that was converged on DFT's forces, with a negative curvature along its mode. DFT relaxations from its two sides gave the structures before and after it. Those could stop at 0.05 eV/Å, so either may be a shelf and no true minimum.", "top_above_the_reactants_eV": {"rev-vdW-DF2": 1.33, "r²SCAN+rVV10": 1.53, "optB88-vdW": 1.3, "RPBE": 1.49, "range": "0.23 eV, 16% of their mean size (0.23 eV without RPBE)"}, "top_above_the_free_molecule_eV": {"rev-vdW-DF2": -1.16, "r²SCAN+rVV10": -1.32, "optB88-vdW": -1.0, "RPBE": -0.37, "range": "0.95 eV, 99% of their mean size (0.32 eV without RPBE)", "signs": "agree"}, "reaction_energy_eV": {"rev-vdW-DF2": 0.19, "r²SCAN+rVV10": 0.17, "optB88-vdW": 0.13, "RPBE": 0.31, "range": "0.18 eV, 90% of their mean size (0.06 eV without RPBE)", "signs": "agree"}, "rates": {"about": "By transition-state theory, at kT/h over the highest in free energy of the top and the two sides, with no tunnelling, diffusion or count of equivalent paths. Where two fragments meet, a constant is per site, and is to be multiplied by both coverages. The adsorbate's atoms vibrate harmonically on a rigid slab, with imaginary modes and those under 50 cm⁻¹ raised to that, which understates the entropy of what is loosely bound.", "°C": [200, 300, 400], "forward": {"rev-vdW-DF2_zero_point_change_to_the_top_eV": -0.06, "rev-vdW-DF2_prefactor_over_the_top_at_300_°C_per_s": "3.3e+12", "log10_rate_constant_per_s": {"rev-vdW-DF2": [-1.1, 1.3, 3.0], "r²SCAN+rVV10": [-3.2, -0.4, 1.5], "optB88-vdW": [-0.8, 1.6, 3.2], "RPBE": [-2.8, -0.1, 1.8], "range": [2.4, 2.0, 1.7], "range_without_RPBE": [2.4, 2.0, 1.7]}}, "backward": {"rev-vdW-DF2_zero_point_change_to_the_top_eV": -0.02, "rev-vdW-DF2_prefactor_over_the_top_at_300_°C_per_s": "1.7e+12", "log10_rate_constant_per_s": {"rev-vdW-DF2": [0.3, 2.3, 3.8], "r²SCAN+rVV10": [-2.0, 0.4, 2.2], "optB88-vdW": [-0.1, 2.0, 3.5], "RPBE": [-0.2, 2.0, 3.5], "range": [2.3, 1.9, 1.6], "range_without_RPBE": [2.3, 1.9, 1.6]}}, "from_the_gas": {"about": "Of an ideal gas that is trapped at every collision, and then either leaves or takes this step, on 15 sites a nm².", "collisions_per_site_and_s_at_10_Pa": [11000.0, 10000.0, 9600.0], "log10_chance_per_collision": {"rev-vdW-DF2": [0.0, 0.0, 0.0], "r²SCAN+rVV10": [0.0, 0.0, 0.0], "optB88-vdW": [0.0, 0.0, 0.0], "RPBE": [-0.1, -0.4, -0.8], "range": [0.1, 0.4, 0.8], "range_without_RPBE": [0.0, 0.0, 0.0]}}}, "in_rev-vdW-DF2": {"apart": {"SiH3F*": "Si to 3 Mo; H to 1 Mo (×3)", "F*": "F to 3 Mo", "SiH3*": "Si to 3 Mo; H to 1 Mo (×2)"}, "along_the_path": {"before": {"eV_against_the_top_on_the_structures_mesh": -1.36, "parting_F1–Si2_Å": 1.61, "bonded": "Si to 3 Mo; H to 1 Mo (×3)"}, "top": {"eV_against_the_top_on_the_structures_mesh": 0.0, "parting_F1–Si2_Å": 2.11, "bonded": "F to 1 Mo; Si to 4 Mo; H to 1 Mo (×3)"}, "after": {"eV_against_the_top_on_the_structures_mesh": -0.26, "parting_F1–Si2_Å": 3.2, "bonded": "F to 1 Mo; Si to 3 Mo"}}, "at_the_top": {"bonds_to_the_slab_Å": {"F1–Mo(s)": [2.07], "Si2–Mo(s)": [2.52, 2.52, 2.7, 3.09], "H3–Mo(s)": [1.96], "H4–Mo(s)": [1.96], "H5–Mo(s)": [2.04]}, "own_bonds_Å": {"F1–Si2": 2.11, "Si2–H3": 1.62, "Si2–H4": 1.62, "Si2–H5": 1.61}, "bader_charge_e": -0.9, "bader_charges_e": {"F1": -0.75, "Si2": 1.5, "H3": -0.53, "H4": -0.53, "H5": -0.57}, "work_function_eV": {"clean": 4.84, "with_it": 4.86}, "d_band_centre_of_the_bonded_atoms_when_clean_eV": -0.21, "largest_move_of_a_slab_atom_Å": 0.24, "wavenumbers_cm-1": "178i 141 159 230 252 382 542 565 661 739 828 928 1456 1492 1531", "structure_Å": "F1 0.00 0.00 2.22; Si2 -1.70 1.20 1.88; H3 -0.59 2.38 1.94; H4 -2.43 -0.24 1.94; H5 -3.00 2.13 2.07; Mo(s) 0.43 -0.30 0.23; Mo(s) -3.33 2.36 0.07; Mo(s) -2.39 -0.30 -0.02; Mo(s) -0.51 2.36 -0.02"}}, "doubts": ["Some of these results are doubtful; see the notes after them."], "notes_on_the_results": {"doubts": ["On PET-MAD the molecule broke as it landed in 36 of 40 tries, so it probably also has a faster way to split than this one."]}, "run_times": ["a search for a fragment's poses with the learned potential PET-MAD (69 atoms): 179 s on 16 vCPUs (AMD EPYC).", "a search for a step's saddles with the learned potential PET-MAD (69 atoms): 1,878 s on 16 vCPUs (AMD EPYC).", "rev-vdW-DF2 search for a saddle and its ends in our DFT code, with the learned potential PET-MAD choosing the steps (69 atoms): 315 s on 16 vCPUs (AMD EPYC).", "rev-vdW-DF2 relaxation of a slab in our DFT code (64 atoms): 29 s on 16 vCPUs (AMD EPYC).", "rev-vdW-DF2 single point on a slab in our DFT code, with a search for lower electronic states, 3 runs (64 to 69 atoms): 19 to 260 s each on 16 vCPUs (AMD EPYC).", "r²SCAN+rVV10 single point on a slab in our DFT code, with a search for lower electronic states, 2 runs (64 to 69 atoms): 105 to 123 s each on 16 vCPUs (AMD EPYC).", "optB88-vdW single point on a slab in our DFT code, with a search for lower electronic states, 2 runs (64 to 69 atoms): 37 to 44 s each on 16 vCPUs (AMD EPYC).", "RPBE single point on a slab in our DFT code, with a search for lower electronic states, 2 runs (64 to 69 atoms): 32 to 35 s each on 16 vCPUs (AMD EPYC).", "rev-vdW-DF2 force constants of an adsorbate by finite differences in our DFT code (69 atoms): 313 s on 16 vCPUs (AMD EPYC)."]}